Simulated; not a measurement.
{"formula": "Sr2ZnSnS5", "space_group": "Cmc2_1", "property": "Pockels effect", "method": {"name": "r²SCAN perturbation theory for χ⁽²⁾, the Raman tensors, the Born charges and the vibrations at Γ, in a clamped cell at 0 K and at low optical frequency", "program": "The DFT code, with our own scripts for combining those by Veithen, Gonze and Ghosez's formula", "known_error": "In our tests on three crystals whose gaps in r²SCAN are under 1.5 eV, CdSe's r was 0.9 times the measured one, GaAs's 1.4 times, and CuCl's had the wrong sign."}, "notes": ["r is in Voigt's notation, with x, y and z along a, b and c. Symmetry gives the entries that aren't listed, and all change sign in the inverted crystal.", "Each largest value is over all polarisations of the light and directions of the field. The field's sense, which isn't given, is the one that makes r positive, and its parts' signs follow that.", "A field E changes the refractive index n by −n³rE/2.", "Where a cation has a lone pair, as Pb, Bi and Sn can, r²SCAN can greatly overstate the polar distortion, as it did in PbTiO₃ and Sn₂P₂S₆.", "The values leave out spin–orbit coupling."], "structure": {"cell": {"a": 3.918, "b": 17.262, "c": 12.41}, "sites": [["Sr", "4a", 0, 0.1022, 0], ["Sr", "4a", 0, 0.1266, 0.3679], ["Zn", "4a", 0, 0.4403, 0.2404], ["Sn", "4a", 0, 0.215, 0.6543], ["S", "4a", 0, 0.0655, 0.6369], ["S", "4a", 0, 0.278, 0.0125], ["S", "4a", 0, 0.3017, 0.2956], ["S", "4a", 0, 0.3582, 0.6772], ["S", "4a", 0, 0.4983, 0.9002]], "relaxed_in": "r²SCAN", "starting_structure": "a calculated one from the Alexandria database"}, "values": {"largest_r_pm_per_V": 1.52, "largest_n3r_pm_per_V": 23.3, "largest_n3r_over_the_permittivity_along_the_field_pm_per_V": 1.17, "of_the_largest_r": {"light_polarised": "along a", "field": "along c", "electrons_part_pm_per_V": 1.04, "ions_part_pm_per_V": 0.47, "clamped_permittivity_along_the_field": 19.9, "vibrations_that_give_most": [{"frequency_cm-1": 114, "part_pm_per_V": 0.58, "kinetic_energy": "61% on Sr, 20% on Sn and 13% on S"}, {"frequency_cm-1": 274, "part_pm_per_V": 0.39, "kinetic_energy": "88% on S"}, {"frequency_cm-1": 281, "part_pm_per_V": -0.39, "kinetic_energy": "92% on S"}]}, "r_pm_per_V": {"r13": 1.52, "r23": -1.21, "r51": 1.03, "r42": -0.31, "r33": 0.02}, "electrons_parts_pm_per_V": {"r13": 1.04, "r23": -0.95, "r51": 1.13, "r42": -0.95, "r33": 1.65}, "ions_parts_pm_per_V": {"r13": 0.47, "r23": -0.26, "r51": -0.1, "r42": 0.64, "r33": -1.63}, "refractive_indices_for_light_polarised": {"along a": 2.487, "along b": 2.397, "along c": 2.389}}, "ground_state": {"method": "r²SCAN", "program": "dft", "energy_above_hull_meV_per_atom": 44, "magnetic_order": "none"}, "notes_on_the_results": {"notes": ["The electrons' response keeps r²SCAN's own gap, which is about 1.0 eV on its k-mesh, though a mesh can miss the band edges. The cell is clamped, as above its acoustic resonances, so the part that a piezoelectric strain adds is left out.", "The product n³r is largest for about the same light and field as r.", "The ratio of n³r to the clamped permittivity along the field is largest for about the same light and field as r.", "The remaining notes are on the crystal's structure and ground state.", "At its size, the gap in r²SCAN is typically 20 to 40% too narrow, by our tests, and can be under half the real one."]}, "run_times": {"this_property": ["r²SCAN DFPT Raman tensors and χ⁽²⁾ with their ground state (18 atoms, 24 k-points, 192-point k-mesh for the density and further k-points of its own for the field's response): 11 min on 16 vCPUs (Intel Xeon).", "r²SCAN DFPT Γ-point phonons, permittivity and Born charges with their ground state (18 atoms, 81 k-points, further k-points of its own for the field's response): 5.8 min on 16 vCPUs (Intel Xeon).", "Together these used 4.6 vCPU-hours."]}}